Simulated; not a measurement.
{"material": "amorphous Ti₅₃Zr₄₇", "nominal_atomic_percent": {"Ti": 53.0, "Zr": 47.0}, "how_its_cells_were_made": "The learned potential PET-MAD-S 1.6 cooled 6 melts of about 100 atoms (starting temperature 1600 to 1800 K) at 14 to 130 K/ps, with its pressure corrected to DFT's, to 45% of their starting temperature, and then to 300 K in a few ps. VASP, in r²SCAN at one k-point, without spin, then relaxed each glass's atoms and volume at 0 K. So fast a quench leaves more disorder than a real glass has, and the composition may really crystallise or unmix.", "cell": "Number 4 of 6. One cell's values scatter about the glass's.", "atoms_in_the_cell": {"Ti": 53, "Zr": 47}, "structure": {"method": "A learned potential's quench, relaxed in r²SCAN by VASP.", "cubic_cell_side_angstrom": 12.64, "positions_angstrom": {"Ti": [[5.54, 0.69, 4.72], [4.68, 6.33, 11.76], [5.08, 9.04, 10.5], [10.77, 9.27, 8.48], [1.91, 0.34, 9.13], [9.13, 6.08, 9.78], [11.61, 12.11, 8.11], [6.62, 0.27, 7.18], [10.45, 8.8, 5.6], [7.69, 0.99, 11.27], [9.61, 3.8, 7.89], [9.82, 1.32, 6.59], [8.38, 2.78, 0.71], [1.08, 10.95, 0.63], [4.26, 3.79, 10.18], [4.03, 2.53, 1.84], [5.83, 6.73, 9.39], [7.05, 4.77, 11.16], [5.6, 12.47, 0.02], [3.45, 11.44, 4.79], [11.23, 1.96, 9.5], [2.17, 3.76, 5.98], [6.43, 1.58, 2.22], [7.77, 4.18, 3.07], [0.16, 8.07, 4.3], [11.76, 4.81, 9.47], [2.36, 4.16, 3.19], [1.29, 10.38, 8.5], [0.18, 7.59, 9.67], [2.96, 8.11, 8.76], [2.52, 9.22, 6.06], [2.35, 5.89, 10.23], [12.63, 10.39, 5.81], [9.38, 3.36, 10.81], [12.61, 9.92, 10.98], [8.75, 0.61, 8.89], [10.37, 8.27, 11.24], [8.93, 1.81, 3.38], [7.29, 10.69, 11.58], [8.19, 8.19, 6.86], [1.4, 5.73, 7.67], [10.96, 10.84, 0.31], [5.67, 4.63, 1.18], [10.03, 3.57, 5.07], [12.5, 8.63, 1.04], [11.15, 12.48, 5.0], [8.18, 12.14, 4.43], [0.36, 8.2, 7.14], [6.15, 10.72, 5.66], [7.13, 7.49, 11.71], [10.22, 0.98, 12.0], [5.65, 2.6, 12.14], [8.13, 8.6, 9.56]], "Zr": [[9.37, 5.64, 12.64], [4.01, 1.87, 7.35], [9.13, 11.08, 6.83], [2.61, 4.38, 12.63], [3.11, 11.05, 10.99], [9.9, 11.13, 10.39], [6.75, 10.7, 8.78], [3.42, 12.18, 1.73], [1.28, 0.2, 6.48], [10.85, 10.26, 3.14], [1.23, 1.94, 1.42], [9.08, 6.3, 4.79], [6.8, 2.96, 8.82], [7.2, 6.88, 1.9], [2.36, 9.29, 2.62], [0.18, 0.16, 11.33], [2.77, 1.49, 4.23], [12.37, 6.14, 12.02], [4.79, 3.61, 4.72], [12.47, 2.42, 4.12], [3.59, 6.56, 1.97], [8.48, 12.23, 1.28], [2.92, 1.46, 11.64], [5.22, 0.51, 9.85], [12.3, 2.9, 7.06], [0.55, 5.95, 2.21], [5.28, 8.19, 6.95], [11.24, 0.7, 2.0], [5.95, 6.16, 4.42], [3.97, 11.21, 7.77], [7.84, 9.05, 4.06], [10.63, 6.55, 7.44], [4.35, 5.09, 7.57], [4.76, 8.75, 3.95], [8.57, 9.2, 0.95], [10.7, 3.98, 2.13], [7.39, 5.55, 7.24], [10.5, 7.26, 2.37], [4.99, 9.28, 0.67], [1.53, 3.22, 9.4], [12.32, 5.34, 5.13], [6.04, 11.21, 2.73], [7.43, 2.82, 5.76], [12.1, 3.17, 12.0], [2.79, 6.5, 5.11], [2.29, 8.22, 12.0], [0.8, 11.75, 3.42]]}}, "density": {"method": "The volume that VASP's r²SCAN gave after the learned potential's quench.", "known_error": "Against 31 measured amorphous metals it was 3% high on average, and its root-mean-square error in a change was 9%.", "g_per_cm3": 5.61}, "resistivity": {"method": "Calculated by the Kubo–Greenwood formula, in r²SCAN without spin, by our plane-wave PAW DFT code, at 500 eV on a shifted 3×3×3 mesh. The formula's delta function is broadened to a half-width of 0.1 eV at 1/e of its height. The conductivity is averaged over the axes. The structure is VASP's relaxed one, with no thermal motion, so the temperature enters only by the Fermi function. Spin–orbit coupling, localisation beyond the cell, and a real sample's impurities, voids and surfaces are left out.", "known_error": "It narrowly missed our bar on 93 measured amorphous metals with under 40% of Mn, Fe and Co. It was about 10% low on average, and the root-mean-square error of the logarithm was 26% (32% among films), against 53% for one constant. By a split made afterwards, the 71 that are based on transition metals give 21% against 28%, with 83% of clearly different pairs in the right order, where our bar is 85%. All ten that measure over 300 µΩ cm came out at 0.4 to 0.7 of that. Only one of the 93 held nitrogen, and none was a boride or phosphide of an early transition metal.", "at_300_k_microohm_cm": 173.0, "at_other_broadenings_microohm_cm": {"0.05 eV": 172.0, "0.2 eV": 166.0, "0.4 eV": 156.0}, "notes_on_the_results": {"cautions": ["Among the checked alloys that were calculated at 100 to 200 µΩ cm, one constant did as well as this method (22%), so a small difference from another such alloy may not be real."]}}, "density_of_states": {"method": "Our sums over the same levels, in r²SCAN without spin, by our plane-wave PAW DFT code, each broadened by exp(−x²/s²) with s = 0.15 eV, and counting both spins.", "known_error": "It wasn't checked against measurements. A measured Sommerfeld coefficient is larger than the bare one, by the electrons' coupling to vibrations and spins.", "at_the_fermi_level_per_ev_and_atom": 1.2}, "run_times": ["r²SCAN ground state and Kubo–Greenwood sums in our DFT code (100 atoms): 406 s on 16 vCPUs (AMD EPYC)."]}